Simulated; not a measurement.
{"formula": "Sr8AsN4", "space_group": "C2/m", "property": "plasma frequency and Fermi velocity", "method": {"name": "r²SCAN+rVV10", "program": "The DFT code and BoltzTraP2 26.3.1", "known_error": "In our tests on 28 metals, its plasma frequencies missed the measured ones by 13% in the median and were mostly too high, most of all in the magnets Fe and FeSn, at 1.7 and 2.6 times the measured."}, "notes": ["BoltzTraP2 interpolated the bands from 433 irreducible k-points. The sums over the Fermi surface are at 300 K, without spin–orbit coupling. The plasma frequency is Drude's, unscreened. All electrons are taken to have one mean free path λ, which isn't calculated. Correlations that make electrons heavier are left out.", "These are the figures of the magnetic order that is given, and can change much with that order."], "caution": "The crystal's structure or ground state is in some doubt; see the notes after the results.", "values": {"plasma_frequency_eV": 1.3, "rms_fermi_velocity_1e5_m_per_s": 3.77, "resistivity_times_mean_free_path_1e-16_ohm_m2": 113, "lowest_plasma_frequency_eV": 0.69, "highest_plasma_frequency_eV": 1.75, "resistivity_times_mean_free_path_along_best_axis_1e-16_ohm_m2": 60.5, "resistivity_times_mean_free_path_along_worst_axis_1e-16_ohm_m2": 372, "spin_polarisation_of_current_percent": 1}, "structure": {"cell": {"a": 13.339, "b": 7.63, "c": 9.672, "beta": 131.18}, "sites": [["Sr", "4i", 0.0055, 0, 0.3272], ["Sr", "4i", 0.4888, 0, 0.3068], ["Sr", "8j", 0.2409, 0.2387, 0.311], ["As", "2a", 0, 0, 0], ["N", "4h", 0, 0.2573, 0.5], ["N", "4i", 0.2694, 0, 0.5364]], "relaxed_in": "r²SCAN+rVV10", "starting_structure": "a calculated one from the Alexandria database"}, "ground_state": {"method": "r²SCAN+rVV10", "program": "dft", "energy_above_hull_meV_per_atom": 52, "magnetic_order": "ferromagnetic", "kind_of_order_is_decided_in_this_method": false}, "notes_on_the_results": {"notes": ["The plasma frequency is 1.75 eV along a, 1.22 along b and 0.69 normal to the ab plane, with a root mean square of 1.30.", "The resistivity times λ is 60.5 × 10⁻¹⁶ Ω m² along a, 137 along b and 372 normal to the ab plane, with a harmonic mean of 113.", "The mean plasma frequency is 0.92 eV for the majority spin and 0.91 eV for the minority spin, which add in squares. In these sums the two spins have 0.08 and 0.05 states per eV and atom, with root-mean-square velocities of 3.47 and 4.17 × 10⁵ m/s. With one relaxation time, the current's spin polarisation is 1%, in favour of the majority spin.", "The remaining notes are on the crystal's structure and ground state.", "The magnetic order is undecided, since no order with opposed spins was tried. DFT often gives a metal weak moments that the real one lacks, so this one's may not be real."]}, "run_times": {"this_property": ["r²SCAN+rVV10 single point with band energies, 5 runs (13 atoms, 240 k-points, spin-polarised): from 37 s (bands at 68 k-points) to 81 s (bands at 320 k-points) on 16 vCPUs (AMD EPYC), summing to 4.8 min.", "BoltzTraP2, band interpolation and Boltzmann transport, 3 runs (13 atoms, 3 bands): from 3 s (68 irreducible k-points) to 3 s (433 irreducible k-points) on 4 vCPUs (AMD EPYC), summing to 9 s.", "Together these used 77 vCPU-minutes."]}}